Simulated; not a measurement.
{"material": "amorphous Hf₉₁Sc₉ oxynitride with 29% N", "nominal_atomic_percent": {"Hf": 33.61, "N": 18.29, "O": 44.78, "Sc": 3.32}, "how_its_cells_were_made": "The learned potential PET-MAD-S 1.6 cooled 6 melts of about 102 atoms (starting temperature 4400 to 4500 K) at 96 to 300 K/ps, with its pressure corrected to DFT's, to 45% of their starting temperature, and then to 300 K in a few ps. VASP, in r²SCAN+rVV10 without spin, then relaxed each glass's atoms and volume at 0 K. Springs kept the hot anions from pairing. So fast a quench leaves more disorder than a real glass has, and the composition may really crystallise or unmix.", "cell": "Number 2 of 6. One cell's values scatter about the glass's.", "atoms_in_the_cell": {"Hf": 33, "N": 18, "O": 45, "Sc": 4}, "structure": {"method": "A learned potential's quench, last relaxed in r²SCAN+rVV10 by our DFT code.", "cubic_cell_side_angstrom": 10.882, "positions_angstrom": {"Hf": [[5.26, 1.02, 8.14], [7.04, 9.24, 1.59], [1.42, 8.35, 9.04], [1.68, 5.47, 0.38], [2.58, 2.93, 9.01], [10.32, 8.19, 6.68], [2.84, 5.95, 7.98], [7.58, 7.94, 5.01], [1.62, 10.19, 1.55], [9.88, 9.91, 3.88], [4.78, 6.26, 10.63], [1.26, 4.86, 5.39], [4.56, 0.64, 0.91], [4.25, 3.61, 2.89], [5.21, 0.03, 4.63], [9.32, 1.66, 1.73], [9.53, 5.03, 2.45], [10.6, 1.82, 9.7], [0.86, 7.31, 2.98], [2.37, 1.24, 4.4], [6.4, 5.94, 2.51], [6.44, 3.47, 0.38], [4.38, 6.17, 5.21], [6.5, 5.4, 7.85], [5.33, 8.6, 7.53], [2.33, 8.64, 5.45], [1.56, 2.42, 1.29], [10.05, 9.55, 0.04], [10.11, 2.18, 4.86], [7.68, 10.69, 6.74], [7.56, 0.57, 10.17], [4.2, 8.4, 2.16], [8.13, 7.83, 9.16]], "N": [[10.78, 9.11, 2.14], [6.04, 1.16, 6.23], [8.99, 9.42, 5.75], [5.39, 10.1, 2.68], [6.2, 9.42, 5.75], [10.12, 8.25, 8.79], [5.09, 4.82, 1.32], [7.11, 3.99, 6.55], [3.63, 7.56, 6.59], [2.58, 1.04, 2.41], [8.23, 2.29, 0.17], [1.15, 9.46, 10.56], [0.13, 0.89, 0.78], [5.86, 7.51, 1.13], [4.26, 2.02, 4.38], [8.12, 6.27, 3.62], [7.2, 9.52, 8.36], [0.12, 6.14, 1.44]], "O": [[3.31, 10.4, 5.14], [9.04, 0.88, 3.58], [3.24, 4.46, 4.95], [8.39, 8.29, 0.16], [3.05, 6.82, 1.07], [4.53, 5.07, 7.14], [2.4, 8.83, 3.09], [6.02, 4.66, 9.7], [0.88, 6.42, 6.81], [9.79, 3.43, 8.84], [10.62, 3.2, 2.07], [8.97, 6.8, 6.18], [9.5, 0.14, 9.5], [5.43, 2.26, 1.84], [5.99, 7.17, 8.99], [8.51, 10.66, 1.09], [7.39, 1.37, 8.32], [4.03, 2.46, 7.68], [1.74, 4.22, 7.57], [3.35, 7.45, 9.29], [1.04, 3.52, 10.46], [8.42, 5.85, 8.58], [5.64, 1.71, 10.13], [6.09, 10.35, 0.14], [0.45, 0.39, 4.52], [9.2, 1.34, 6.38], [3.49, 9.78, 0.82], [3.31, 4.85, 9.75], [7.79, 4.75, 1.39], [2.47, 4.11, 1.95], [3.08, 1.83, 10.77], [6.27, 6.79, 6.26], [5.16, 7.29, 3.71], [1.05, 6.23, 9.42], [10.88, 5.63, 4.03], [4.33, 10.2, 8.13], [8.06, 9.04, 3.32], [2.37, 6.71, 4.43], [5.59, 4.66, 4.06], [8.94, 3.53, 3.89], [10.09, 4.06, 6.26], [1.16, 2.87, 4.8], [1.24, 1.55, 8.57], [0.33, 8.38, 4.74], [1.3, 9.13, 7.13]], "Sc": [[8.48, 4.98, 5.27], [8.47, 2.83, 7.46], [5.14, 3.13, 5.91], [10.45, 5.24, 8.18]]}}, "density": {"method": "The volume that VASP's r²SCAN+rVV10 gave after the learned potential's quench.", "known_error": "It was 4% from the measured density (root mean square) in 45 oxide glasses and dense films.", "g_per_cm3": 9.07}, "thermal_conductivity": {"method": "Calculated by the harmonic theory of Allen and Feldman, in r²SCAN+rVV10 without spin, by our plane-wave PAW DFT code. That relaxed the cell's atoms again at its volume, to 0.003 eV/Å, and found its force constants by perturbation theory, at 500 eV and Γ. They were interpolated to 4×4×4 wavevectors, with the long-ranged forces of the Born charges. A mode's diffusivity sums its couplings to the others by the heat flux, and we gave that sum's delta function a Gaussian's standard deviation of 1.2 meV, which is four spacings of the lower half of the modes. The modes have Bose–Einstein statistics, and the structure is frozen at every temperature. Anharmonicity, the long free paths of sound waves, any electrons' heat and a film's interfaces are left out.", "known_error": "It usually reads low, and it failed its check on films. For about 55 bulk oxide glasses at room temperature, it gave a median 0.8 of the measured value, and 0.65 to 1.1 for eight in ten. About a quarter of those were measured as diffusivities, which we multiplied by our own heat capacities. For 19 oxide and nitride films the median was 0.8 too, but that range was 0.5 to 1.6, and it predicted the changes between one laboratory's films no better than assuming none. In–Zn and In–Ga–Zn oxides read 0.45 to 0.75, and no oxide of Hf or Zr could be checked. Other temperatures are nearly unchecked, and the cold values can be much lower still, as Si₃N₄'s was at 100 K.", "at_300_k_w_per_m_k": 0.779, "along_x_y_and_z_at_300_k_w_per_m_k": [0.821, 0.807, 0.71], "by_temperature_w_per_m_k": {"100 K": 0.384, "150 K": 0.526, "200 K": 0.637, "250 K": 0.72, "300 K": 0.779, "400 K": 0.854, "500 K": 0.895, "600 K": 0.92}}, "dielectric_response": {"method": "Perturbation theory in r²SCAN+rVV10 by our DFT code, on a shifted 2×2×2 mesh, with the ions' part from the harmonic modes at Γ. One soft mode can dominate that part in a cell.", "known_error": "These weren't themselves checked against measurements. In 356 oxide cells both constants were a median 2% above those of a method in VASP, whose static constant erred by about 25% against measured oxides. That one was 1.6 to 1.8 times too high for five of nine films with much La or Zr, and only 0.4 to 0.6 of the four highest measured constants, those of Nb₂O₅, SrTa₂O₆, LaLuO₃ and a bismuth borate.", "electronic_dielectric_constant": 5.17, "static_dielectric_constant": 23.0, "mean_born_charges_e": {"Hf": 4.84, "N": -3.25, "O": -2.59, "Sc": 3.83}}, "notes_on_the_results": {"remarks": ["1 of the 6 melts showed Bragg peaks at first, and ended amorphous only when cooled again, faster."]}, "run_times": ["r²SCAN+rVV10 relaxation, perturbation theory with a field and Allen–Feldman sums in our DFT code (100 atoms): 873 s on 16 vCPUs (AMD EPYC)."]}